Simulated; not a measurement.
{"formula": "Ra2CrPaO6", "space_group": "Fm-3m", "property": "band gap", "method": {"name": "HSE06, without phonons or spin–orbit coupling, but for the values that name the coupling", "program": "dft", "known_error": "In our tests on 44 magnetic insulators of 3d metals, HSE06 missed the measured gap, mostly an edge of absorption, by 0.7 eV on average, and was usually too wide."}, "notes": ["Whether the gap is direct is judged in the zone of the magnetic cell, which is twice as large as the crystal's primitive cell and folds its bands.", "Excitations within a partly filled d shell can absorb light far below this gap.", "That is with the moments along c, and is only an estimate, since a magnet's band edges may be other states in the two methods.", "The remaining notes are on the crystal's structure and ground state.", "Nearly all the compounds of Ra from which the hull is built are copies of like elements' compounds, so a missing competing phase is likelier than usual.", "Few compounds of Pa have been made, so a missing competing phase is likelier than usual.", "r²SCAN+U can choose the wrong magnetic order, or give one to a crystal that really has none."], "structure": {"cell": {"a": 8.456}, "sites": [["Ra", "8c", 0.25, 0.25, 0.25], ["Cr", "4a", 0, 0, 0], ["Pa", "4b", 0.5, 0.5, 0.5], ["O", "24e", 0.2417, 0, 0]], "relaxed_in": "r²SCAN+U (U = 1 eV on Cr)", "starting_structure": "a guess, made by putting other elements into another crystal's structure, with its cell estimated from like compounds, by learned potentials and a fit to DFT's volumes"}, "values": {"band_gap_eV": 4.57, "gap_type": "indirect", "least_direct_gap_eV": 4.66, "band_gap_with_spin_orbit_eV": 4.54, "sizes_of_the_largest_moments_within_atomic_spheres_μB": {"Cr": 2.51}}, "ground_state": {"method": "r²SCAN+U", "program": "dft", "energy_above_hull_meV_per_atom": 0, "band_gap_eV": 2.86, "band_gap_with_spin_orbit_eV": 2.82, "magnetic_order": "antiferromagnetic"}, "notes_on_the_results": {"notes": ["The gap with spin–orbit coupling is HSE06's, less the 0.03 eV that the coupling takes from the gap in r²SCAN+U on this structure."]}, "run_times": {"this_property": ["HSE06 single point with band energies (20 atoms, 18 k-points, bands at 7 k-points, spin-polarised): 9.1 min on 32 vCPUs (Intel Xeon)."]}}